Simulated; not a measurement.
{"fragment": "SiHI3", "formula": "SiHI3", "face": "CoSi(100)", "about": "Part of a network of reactions for the thermal atomic layer deposition of CoSi on itself. The slab was cut from the crystal at rev-vdW-DF2's lattice (a = 4.419 Å), and is 7.5 Å thick, with its lowest 50% of atoms held and Co and Si outermost. In rev-vdW-DF2 it had the lowest surface energy, by only 1 to 3%, of 29 endings of 6 low-index faces that aren't polar, each in its smallest cell, at chemical potentials midway between those of the film's equilibria with its two neighbouring solids. In rev-vdW-DF2's tests of this slab with Cl, CO and an adatom, a finer k-mesh than the energies' moved an energy of adsorption by up to 0.008 eV (0.5%), a wider cell (where the site was the same) by 0.005 eV (0.3%), and more held layers by 0.01 eV (0.7%), where the percentages are of those energies' mean size. The clean slab has no moment in rev-vdW-DF2, but r²SCAN+rVV10 has a magnetic state that is 20 meV an atom lower, which isn't used.", "method": "Plane-wave PAW DFT. rev-vdW-DF2 made the structures and vibrations, from starts that learned potentials proposed, and r²SCAN+rVV10, optB88-vdW and RPBE are single points on those structures. optB88-vdW is close kin to rev-vdW-DF2, so their agreement shows little, and RPBE has no dispersion, so it binds large fragments too weakly. A star marks what is adsorbed. Each fragment is alone in its cell on a clean face, where a film that grows is crowded and rough. Energies are electronic, with no zero-point energy unless they say so. The slab is Co48Si48, with its lowest 48 atoms held, in a cell of 1.17 nm² by 25 Å, with a dipole correction. Its k-mesh is 2×2 shifted for structures and 3×3 for energies, which are extrapolated from a Gaussian smearing of 0.2 eV. Each energy had a search for lower electronic states. rev-vdW-DF2's also tested for a magnet, and the other methods have spin only where it found one. Free molecules and solids were relaxed in rev-vdW-DF2 too, in cells and meshes of their own, and each method has one cutoff for them and the slab. Atoms count as bonded within 1.22 times the sum of their covalent radii plus 0.1 Å, and hollows of different stacking aren't told apart. Wavenumbers are with the slab held still, so by the reduced mass the stretch of a bond to one of its atoms is too low, by up to about half where that atom is much the lighter.", "search": "The learned potential PET-MAD relaxed 112 starts, which were made by bringing the free molecule down onto the face, and as that could put its centre on the slab, 48 more that were docked. It then tried 64 changes to the lowest. Another learned potential relaxed 144 more starts. DFT relaxed 3 of the proposed structures.", "known_errors": ["Against 9 binding energies of H, O and small molecules on Ru, Rh and Ir, derived from measurements, the mean absolute error was 0.33 eV (29% of the mean size) in rev-vdW-DF2, 0.49 (43%) in r²SCAN+rVV10, 0.33 (29%) in optB88-vdW and 0.29 (25%) in RPBE. In rev-vdW-DF2, all of them were too strong. RPBE's error is mostly that of NH₃ and two alkanes, which it binds too weakly or not at all. In rev-vdW-DF2, 7 differences between them of over 0.2 eV (0.61 on average) were 25% off, and 100% had the right sign. So rev-vdW-DF2 missed our pass mark (0.2 eV and 25%, with differences under 50% off and 85% right in sign). Trends between faces are barely tested. No measured case had a halogen, a precursor or a large ligand, or was on Mo or a compound.", "A random 75 early fragments were searched again, about three times as hard and from another seed. In rev-vdW-DF2 that found a state over 0.1 eV lower (3% of a mean formation energy) in 6 of them, by at most 0.8 eV. The larger ones among them had had about 50 to 65 starts on PET-MAD, where later ones have 112."], "first_starts_that_became_something_else_on_PET-MAD": {"SiHI2* + I*": 14, "SiI3* + H*": 10, "SiI2* + H* + I*": 1}, "adsorption_energy_eV": {"reaction": "SiHI3(g) → SiHI3*", "rev-vdW-DF2": -2.85, "r²SCAN+rVV10": -3.02, "optB88-vdW": -2.85, "RPBE": -1.23, "range": "1.79 eV, 72% of their mean size (0.17 eV without RPBE)", "signs": "agree"}, "formation_energy_eV": {"reaction": "3 HI(g) + SiH4(g) → SiHI3* + 3 H2(g)", "rev-vdW-DF2": -4.86, "r²SCAN+rVV10": -5.13, "optB88-vdW": -4.91, "RPBE": -3.04, "range": "2.09 eV, 47% of their mean size (0.27 eV without RPBE)", "signs": "agree"}, "desorption": {"about": "Whole, by detailed balance with an ideal gas, assuming that every collision sticks with no barrier, on 15 sites a nm². It may react sooner. The adsorbate's atoms vibrate harmonically on a rigid slab, with imaginary modes and those under 50 cm⁻¹ raised to that, which understates the entropy of what is loosely bound.", "°C": [200, 300, 400], "rev-vdW-DF2_zero_point_change_on_adsorbing_eV": -0.01, "free_energy_of_adsorption_at_10_Pa_eV": {"rev-vdW-DF2": [-1.48, -1.21, -0.94], "r²SCAN+rVV10": [-1.66, -1.39, -1.12], "optB88-vdW": [-1.49, -1.21, -0.94], "RPBE": [0.13, 0.41, 0.67]}, "log10_rate_constant_per_s": {"rev-vdW-DF2": [-12.2, -7.1, -3.5], "r²SCAN+rVV10": [-14.1, -8.7, -4.9], "optB88-vdW": [-12.2, -7.1, -3.5], "RPBE": [5.0, 7.1, 8.6], "range": [19.1, 15.8, 13.5], "range_without_RPBE": [1.9, 1.6, 1.4]}}, "in_rev-vdW-DF2": {"bonded": "I to 1 Co (×3); Si to 1 Si", "bonds_to_the_slab_Å": {"I1–Co(s)": [2.59], "Si2–Si(s)": [2.48], "I4–Co(s)": [2.54], "I5–Co(s)": [2.57]}, "own_bonds_Å": {"I1–Si2": 2.63, "Si2–H3": 1.5, "Si2–I4": 2.97, "Si2–I5": 2.72}, "bader_charge_e": -0.42, "bader_charges_e": {"I1": -0.28, "Si2": 1.12, "H3": -0.61, "I4": -0.32, "I5": -0.32}, "work_function_eV": {"clean": 4.79, "with_it": 4.88}, "d_band_centre_of_the_bonded_atoms_when_clean_eV": -1.05, "largest_move_of_a_slab_atom_Å": 0.17, "wavenumbers_cm-1": "31 39 48 66 73 86 101 109 116 153 232 251 549 711 2082", "poses_and_their_eV_above_it_on_the_structures_mesh": [["I to 1 Co (×3); Si to 1 Si", 0.0], ["I to 1 Co (×3); Si to 1 Si", 0.21]], "structure_Å": "I1 0.00 0.00 2.55; Si2 -0.03 2.62 2.37; H3 0.03 3.03 3.81; I4 2.94 2.60 2.54; I5 -2.73 2.89 2.48; Co(s) -0.28 -0.63 0.05; Si(s) 0.64 3.46 0.14; Co(s) 2.86 2.41 0.01; Co(s) -3.37 2.45 0.03"}, "doubts": ["Some of these results are doubtful; see the notes after them."], "notes_on_the_results": {"doubts": ["In DFT 1 of its 3 starts didn't stay whole, and the lowest of those became SiHI2* + I*, so this minimum may be a high and short-lived one, whose energy is no guide to how strongly the face binds it."]}, "run_times": ["a search for a fragment's poses with the learned potential PET-MAD (101 atoms): 993 s on 16 vCPUs (AMD EPYC).", "relaxations with a learned potential, and not DFT (101 atoms): 22 s on one shared H100.", "rev-vdW-DF2 relaxation of a slab, 4 runs (96 to 101 atoms): 26 to 297 s each on 16 vCPUs (AMD EPYC).", "rev-vdW-DF2 single point on a slab, with a search for lower electronic states, 3 runs (96 to 101 atoms): 18 to 559 s each on 16 vCPUs (AMD EPYC).", "r²SCAN+rVV10 single point on a slab, with a search for lower electronic states, 2 runs (96 to 101 atoms): 173 to 218 s each on 16 vCPUs (AMD EPYC).", "optB88-vdW single point on a slab, with a search for lower electronic states, 2 runs (96 to 101 atoms): 42 to 44 s each on 16 vCPUs (AMD EPYC).", "RPBE single point on a slab, with a search for lower electronic states, 2 runs (96 to 101 atoms): 36 to 77 s each on 16 vCPUs (AMD EPYC).", "rev-vdW-DF2 force constants of an adsorbate by finite differences in the DFT code (101 atoms): 690 s on 16 vCPUs (AMD EPYC)."]}